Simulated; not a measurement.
{"formula": "Sr(NH2)2", "space_group": "P2_1/c", "property": "lattice thermal conductivity", "of": {"temperature_K": 300}, "method": {"name": "the phonons' Boltzmann equation with three-phonon, four-phonon and isotope scattering, and wave-like tunnelling between branches, on forces from r²SCAN", "program": "The DFT code, phono3py 4.13 and FourPhonon 1.3, with our own scripts for the force constants", "known_error": "In our tests near 300 K, some in PBEsol, crystals that were too anharmonic for this method or had imaginary modes came out at 0.3 to 4 times the measured value."}, "notes": ["The crystal is taken as perfectly ordered, and any mixing of its elements on one kind of site, as in a solid solution, would usually lower the conductivity, and greatly if their masses differ widely.", "An element's sites are numbered in the order in which the structure lists them.", "Wavevectors q are in the reciprocal axes of the conventional cell.", "The remaining notes are on the crystal's structure and ground state.", "The gap in r²SCAN is typically 20 to 30% too narrow, by our tests."], "caution": "Some of these results are doubtful; see the notes after them.", "values": {"conductivity_W_per_m_K": null}, "structure": {"cell": {"a": 6.734, "b": 7.682, "c": 6.644, "beta": 109.59}, "sites": [["Sr", "4e", 0.2498, 0.1218, 0.0013], ["N", "4e", 0.0077, 0.646, 0.2798], ["N", "4e", 0.4738, 0.1137, 0.7482], ["H", "4e", 0.0417, 0.5998, 0.1508], ["H", "4e", 0.1232, 0.737, 0.342], ["H", "4e", 0.3971, 0.6771, 0.7642], ["H", "4e", 0.4324, 0.0309, 0.6201]], "relaxed_in": "r²SCAN", "starting_structure": "a calculated one from the Materials Project"}, "ground_state": {"method": "r²SCAN", "program": "dft", "energy_above_hull_meV_per_atom": 0, "magnetic_order": "none"}, "notes_on_the_results": {"notes": ["The conductivity isn't settled, since the calculation gives its phonons a mean width of 99.9% of their frequencies, counting none as over 100%, which is too wide for the method, whose limit is 8%. That width may be the method's error, since the crystal has stiff bonds, with phonons up to 3460 cm⁻¹, and where such bonds swing, as in a molecular ion, this method can overstate four-phonon scattering. Without four-phonon scattering, whose calculated rates are unsure once they are so high, the mean width would be 7.4%. The fitted force constants give no imaginary phonon.", "The solution itself came to 3.95 W/(m K), as a mean over directions. That and the figures below may be far off, and count as no values. In our tests, crystals that were too anharmonic mostly came out at 0.4 to 0.9 times their measured conductivities, but CuI at 4 times. The force constants were fitted to the forces in 70 randomly displaced supercells, with Born charges found by perturbation theory with r²SCAN.", "By direction, the solution came to 3.51 W/(m K) along a, 4.22 along b and 3.89 along c, and its principal values are 3.42, 4.20 and 4.22. The lowest lies 20° from a.", "The heat capacity is 2.11 MJ/(m³ K). In displacements as large as classical thermal motion's, the cubic forces are 22% of the harmonic ones. The strongest bonds set that figure, which says little of a loosely held atom. Over all the modes, most of which carry little heat, the phonons' widths are on average 99.9% of their frequencies, and would be 7.4% without four-phonon scattering. Four-phonon collisions make 97% of the scattering of those that carry the heat.", "Half of the heat is carried by phonons below 28 cm⁻¹, and nine tenths below 48, in a spectrum that reaches 3460 and whose widest gap runs from 1550 to 3377. Half is carried by free paths of over 0.27 nm, in modes that hold 0.46% of the heat capacity. Half is carried by phonons that are faster than 3.8 km/s, and half by those that live longer than 0.06 ps. These medians follow whichever modes still carry the heat, so more scattering can raise them.", "By frequency, 28% of the heat is carried below 20 cm⁻¹, and from there, in steps of 10 cm⁻¹, the shares are 28, 25, 12 and 3%, with 4% above 60. By branch, counted from the lowest at each wavevector, the first 6 carry 64, 29, 2, 1, 0 and 0%, and the other 78 together 3%.", "These are the 8 modes with the largest shares of the heat on this mesh of 175 wavevectors, each with its number of equivalent wavevectors, its frequency, speed and lifetime, and their joint share: branch 1 at q = (0, 1/5, 0), ×2, 14 cm⁻¹, 1.8 km/s, 1.4 ps, 8.8%; branch 1 at q = (0, 1/5, 1/7), ×4, 13 cm⁻¹, 4.3 km/s, 0.13 ps, 7.7%; branch 2 at q = (0, 1/5, 0), ×2, 32 cm⁻¹, 3.5 km/s, 0.20 ps, 5.0%; branch 1 at q = (1/5, 1/5, 1/7), ×4, 26 cm⁻¹, 4.8 km/s, 0.08 ps, 5.0%; branch 1 at q = (1/5, 1/5, −1/7), ×4, 28 cm⁻¹, 4.3 km/s, 0.06 ps, 4.1%; branch 1 at q = (0, 1/5, 2/7), ×4, 20 cm⁻¹, 4.0 km/s, 0.09 ps, 3.8%; branch 2 at q = (1/5, 2/5, 2/7), ×4, 30 cm⁻¹, 3.8 km/s, 0.10 ps, 3.5%; branch 2 at q = (1/5, 2/5, 1/7), ×4, 48 cm⁻¹, 4.6 km/s, 0.06 ps, 2.9%. The modes nearest Γ also stand for the longer waves that the mesh misses, so their shares, and those of the lowest frequencies, depend on the mesh. The four-phonon rates are sampled at random, so the lifetime and share of a mode that is scattered mostly that way can be far off.", "It would be 31% higher without four-phonon scattering, the same with one isotope of each element, and the same by relaxation times. Tunnelling between modes gives 100% of it, or 3.9 W/(m K), which is left out of the shares of the heat above. In grains of 100 nm, whose walls scatter every phonon, it is 3.95 W/(m K), or 100% as much. That includes 3.9 W/(m K) of tunnelling, which was calculated again with the walls' scattering added to the modes' widths. Of the heat in those grains, tunnelling aside, half is carried below 28 cm⁻¹ and nine tenths below 48, and the lowest three branches carry 96%. With tunnelling, the conductivity within such a grain is 3.51 W/(m K) along a, 4.22 along b and 3.89 along c. Tunnelling isn't calculated again for the mean values without four-phonon scattering and with one isotope of each element, but is held at 3.9 W/(m K).", "By the fitted force constants, the lowest optical mode at Γ is 45 cm⁻¹, with 65% of its kinetic energy on N (33% on N2 and 32% on N1) and 34% on H; and the lowest mode of the waves that double the cell, at q = (0, 1/2, 1/2), is 22 cm⁻¹, with 85% of its kinetic energy on Sr and 12% on N. Under 40 cm⁻¹ the fit can be off by tens of cm⁻¹, and can hide a weak instability. A mode can be low because its atoms are heavy, so these shares needn't show which atom is held most loosely.", "At 300 K its phonons are strongly damped. Heat then also shifts their frequencies, which is left out, and can change the value by a third or more. The widths and the four-phonon share may be too high, and the conductivity too low, since the crystal has stiff bonds, with phonons up to 3460 cm⁻¹, and where such bonds swing, as in a molecular ion, this method can overstate four-phonon scattering. Hydrogen's zero-point motion is large, and its effect on the force constants is left out. In our test, r²SCAN gave LiH 1.5 times its measured conductivity, and NaH 3 times a pressed pellet's.", "In its harmonic spectrum, by frozen waves, a mode at Γ or on the zone's boundary is too soft, beside the calculation's noise, to be sure of its frequency or that it's real."]}, "run_times": {"this_property": ["Drawing of randomly displaced supercells: 3 s on 4 vCPUs (AMD EPYC).", "r²SCAN single point, 74 runs: from 5 s (140 atoms, 2 k-points) to 19 s (140 atoms, 6 k-points) on 16 vCPUs (AMD EPYC), summing to 13 min.", "r²SCAN DFPT permittivity and Born charges with their ground state (28 atoms, 48 k-points, further k-points of its own for the field's response): 23 s on 16 vCPUs (AMD EPYC).", "phono3py and FourPhonon, phonon Boltzmann transport with three-phonon scattering and randomly sampled four-phonon processes, after a fit of force constants to given forces (28 atoms, 175 three-phonon q-points): 7.2 min on 16 vCPUs (AMD EPYC).", "Together these used 5.6 vCPU-hours."]}}